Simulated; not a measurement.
{"formula": "Pd2Pt8In", "space_group": "C2/m", "property": "relaxed structure and formation energy", "method": {"name": "r²SCAN", "program": "our DFT code", "known_error": "On alloys and other crystals with few anions or none in our tests, it missed measured formation enthalpies by 0.05 eV per atom and volumes by 1.5% on average. Its competing phases and elements may have used any of our builds. Put on one zero, their energies agreed within 0.13 meV per atom in nine of ten, but about one magnetic run in fifty ended in another state."}, "notes": ["A learned potential took the relaxation's first steps, and DFT finished it. No distortion of lower symmetry was looked for, except any that an order of spins or orbitals brings, so the crystal may be unstable against one.", "The values with spin–orbit coupling rest on a further run, with no atom moved. All the others leave it out. In our tests on six compounds, our DFT code and VASP differed by 0.01 eV per atom on average in the coupling's effect on the formation energy.", "The hull is built from a list of measured and predicted phases of these elements, in the same method. Most of those were relaxed by a learned potential and then loosely by DFT, which in a few left the potential's cell as it was.", "In our tests the cohesive energies of 22 transition metals missed by 0.4 eV per atom on average, and a compound carries its elements' errors in proportion.", "The states at the Fermi level are averaged over about 0.1 eV.", "A label such as Pt1 counts that element's sites, in the structure's order.", "The formation energy is relative to fcc Pd (ferromagnetic in r²SCAN, unlike the real metal; the moments lower that metal by about 10 meV per Pd atom), fcc Pt and tetragonal In.", "Our list of phases has no other structure of this formula, so none was compared."], "values": {"formation_energy_eV_per_atom": -0.165, "energy_above_hull_meV_per_atom": 24, "cohesive_energy_eV_per_atom": 5.26, "band_gap_eV": 0.0, "states_at_fermi_level_per_eV_per_atom": 1.22, "unenhanced_sommerfeld_coefficient_mJ_per_K2_per_mol_of_atoms": 2.89, "density_g_per_cm3": 18.34, "volume_Å3_per_atom": 15.54, "magnetic_order": "none", "formation_energy_with_spin_orbit_eV_per_atom": -0.154, "band_gap_with_spin_orbit_eV": 0.0, "states_at_fermi_level_with_spin_orbit_per_eV_per_atom": 1.18, "dimensions_of_bonding": 3, "is_polar": false, "nearest_neighbours_Å": {"Pd–Pt": 2.74, "Pt–Pt": 2.75, "Pt–In": 2.78}, "neighbours": {"Pd": "10 Pt at 2.74 to 2.82 Å and 2 Pd at 2.80 Å [cuboctahedron]", "Pt1": "8 Pt at 2.77 to 2.87 Å, 1 In at 2.78 Å and 3 Pd (2 at 2.78 and 1 at 2.81 Å) [cuboctahedron]", "Pt2": "8 Pt at 2.77 to 2.86 Å, 3 Pd (2 at 2.80 and 1 at 2.81 Å) and 1 In at 2.81 Å [cuboctahedron]", "Pt3": "7 Pt at 2.77 to 2.85 Å, 3 Pd (1 at 2.79 and 2 at 2.82 Å) and 2 In at 2.80 Å [cuboctahedron]", "Pt4": "1 Pd at 2.74 Å, 9 Pt at 2.75 to 2.85 Å and 2 In at 2.83 Å [cuboctahedron]", "In": "12 Pt at 2.78 to 2.83 Å [cuboctahedron]"}, "shortest_distances_of_other_pairs_Å": {"In–In": 3.94}, "lowest_mixture_of_other_formulas": [{"formula": "Pd2Pt6In", "space_group": "P4_2/mnm", "share_of_atoms": 0.818, "formation_energy_eV_per_atom": -0.23, "structure_is_by_analogy": true}, {"formula": "Pt", "share_of_atoms": 0.182}], "energy_above_that_mixture_meV_per_atom": 24}, "structure": {"cell": {"a": 14.327, "b": 3.94, "c": 6.279, "beta": 105.22}, "sites": [["Pd", "4i", 0.2753, 0, 0.3664], ["Pt", "4i", 0.0917, 0, 0.4482], ["Pt", "4i", 0.1827, 0, 0.9119], ["Pt", "4i", 0.3633, 0, 0.8187], ["Pt", "4i", 0.453, 0, 0.2785], ["In", "2a", 0, 0, 0]], "relaxed_in": "r²SCAN", "before_relaxation": {"source": "a calculated one from the Alexandria database", "space_group": "C2/m", "cell": {"a": 14.438, "b": 3.978, "c": 6.324, "beta": 105.22}, "sites": [["Pd", "4i", 0.2749, 0, 0.3662], ["Pt", "4i", 0.0917, 0, 0.45], ["Pt", "4i", 0.1829, 0, 0.9113], ["Pt", "4i", 0.3632, 0, 0.8185], ["Pt", "4i", 0.4533, 0, 0.2779], ["In", "2a", 0, 0, 0]]}}, "notes_on_the_results": {"notes": ["The relaxed crystal is itself among the listed phases, one from Alexandria.", "No lower state came from starting with parallel or opposed spins."]}, "run_times": {"relaxation_and_ground_state": ["The learned potential PET-MAD, first guess at the structure, which DFT may not use (11 atoms): 13 s on 4 vCPUs (AMD EPYC).", "Our DFT code, r²SCAN single point, 2 runs (11 atoms): 9 s (200 k-points, light settings) and 13 s (72 k-points, spin-polarised) on 4 vCPUs (AMD EPYC).", "Our DFT code, r²SCAN single point, 21 runs (11 atoms): from 9 s to 56 s (both of those: 200 k-points, spin-polarised, light settings) on 16 vCPUs (Intel Xeon), summing to 6.0 min.", "Our DFT code, r²SCAN relaxation (11 atoms, 225 k-points, 5 steps): 13 s on 16 vCPUs (Intel Xeon).", "Our DFT code, r²SCAN single point with band energies (11 atoms, 280 k-points, bands at 398 k-points): 26 s on 16 vCPUs (Intel Xeon).", "Our DFT code, r²SCAN single point with density of states (11 atoms, 135 k-points, 1,080-point k-mesh for the density of states): 10 s on 16 vCPUs (Intel Xeon).", "Our DFT code, r²SCAN+SOC single point with density of states (11 atoms, 135 k-points, 1,080-point k-mesh for the density of states): 86 s on 16 vCPUs (Intel Xeon).", "Together these used 2.2 vCPU-hours."]}}